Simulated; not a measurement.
{"formula": "Sc", "space_group": "P6_3/mmc", "property": "the elastic constants, and the bulk, shear and Young's moduli", "method": {"name": "small strains, starting from the crystal as relaxed in MS2", "program": "VASP 6.6.1", "run_in": "MS2", "as_run": ["VASP strained the relaxed crystal, in MS2."], "in_general": "The cell is strained slightly along each independent direction, its atoms are relaxed, and the elastic constants are read from the stresses, in the ground state's own method and magnetic order. The moduli are Hill's means for a dense polycrystal at 0 K. They say how a perfect crystal gives at first, and nothing of when it yields or breaks. Our DFT code, VASP or ABINIT gives the forces and stresses, and our own scripts fit the constants to them. Outside our DFT code they also relax the atoms, and they correct VASP's stress for its cutoff.", "caveats": ["In our tests on magnetic metals, MS2's runs in VASP on one structure settled in states up to 0.17 eV per atom apart."]}, "notes": ["VASP strained the relaxed crystal, in MS2."], "values": {"bulk_modulus_in_GPa": 59, "shear_modulus_in_GPa": 39, "Young's_modulus_in_GPa": 96}, "structure": {"cell": {"a": 3.286, "c": 5.307}, "sites": [["Sc", "2c", "1/3", "2/3", 0.25]], "relaxed_in": "MS2", "starting_structure": "a measured one from the Crystallography Open Database"}, "notes_on_the_results": {"notes": ["Elastic constants in GPa (atoms relaxed under strains of about 2%, x along a and y in the plane of a and b): C₁₁ = 113, C₁₂ = 43.5, C₁₃ = 24.8, C₃₃ = 118, C₄₄ = 39.6.", "A polycrystal, by Hill's mean: bulk modulus 58.7 GPa, shear modulus 39.1 GPa, Young's modulus 96.0 GPa, Poisson's ratio 0.23."]}, "run_times": {"this_calculation": ["The learned potential PET-OMat, finite-difference Hessian to precondition DFT's relaxation, 5 runs (2 atoms): 1 to 11 s each on 4 vCPUs (Intel Xeon), summing to 24 s.", "VASP, MS2 relaxation in a fixed cell for the elastic constants, 3 runs (2 atoms, 10,000 k-points, spin-polarised, 1 step): 2.4 to 4.2 min each on 16 vCPUs, summing to 10 min.", "VASP, MS2 relaxation in a fixed cell for the elastic constants, 2 runs (2 atoms, 10,000 k-points, spin-polarised, 3 steps): 28 to 31 min each on 32 vCPUs (AMD EPYC).", "Together these used 34 vCPU-hours."]}}